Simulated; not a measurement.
{"formula": "LiPr2OsO6", "space_group": "P2_1/c", "property": "altermagnetism and spin splitting", "method": {"name": "r²SCAN", "program": "our DFT code", "known_error": "Its classing of a given order agreed with a second analysis for all 137 antiferromagnets in our tests, so it is as sure as the calculated order and structure."}, "notes": ["These values belong to the calculated collinear order, which may well not be the real one, and another order would have others.", "The class leaves out the moments of the 4f electrons that are held in the core, and so holds only while those have no order of their own.", "The values leave out spin–orbit coupling.", "The remaining notes are on the crystal's structure and ground state.", "Pr is calculated as trivalent, with its 4f electrons held in the core, so their moment and levels are left out. Its PAW file is pslibrary's, regenerated with an added f projector that was set by agreement with VASP.", "Pr's filled 4f level can really lie above the anions' bands, and narrow the gap greatly.", "With spin–orbit coupling a gap in r²SCAN is usually too narrow, so it needn't be nearer the real one than the gap without.", "The ground state's values with spin–orbit coupling are our DFT code's without it, plus the changes that VASP finds in r²SCAN, since our DFT code can't add it with our PAW files that hold 4f electrons in the core.", "The magnetic orders were compared without spin–orbit coupling, which is strong on Os, and can change which is lowest.", "r²SCAN can choose the wrong magnetic order, or give one to a crystal that really has none."], "caution": "The crystal's structure or ground state is in some doubt; see the notes after the results.", "values": {"is_altermagnet_without_4f_moments": false, "largest_spin_moment_within_a_sphere_without_4f_moments_μB": 1.34, "best_other_order_less_best_altermagnet_meV_per_magnetic_atom": -1.8}, "structure": {"cell": {"a": 5.486, "b": 5.748, "c": 9.505, "beta": 124.84}, "sites": [["Li", "2a", 0, 0, 0], ["Pr", "4e", 0.2348, 0.0622, 0.7489], ["Os", "2d", 0.5, 0, 0.5], ["O", "4e", 0.1661, 0.1917, 0.4556], ["O", "4e", 0.2636, 0.7154, 0.4517], ["O", "4e", 0.3448, 0.0248, 0.2566]], "relaxed_in": "r²SCAN", "starting_structure": "a calculated one from the Materials Project"}, "ground_state": {"method": "r²SCAN", "program": "our DFT code", "energy_above_hull_meV_per_atom": 0, "magnetic_order_without_4f_moments": "antiferromagnetic"}, "notes_on_the_results": {"notes": ["In the calculated order, spins are opposed in all of the Os–Os pairs at 5.49 Å and in half at 5.55 Å. The real crystal's pattern can be another.", "It isn't an altermagnet, since a translation takes one spin's atoms to the other's, which makes the two spins' bands the same at every k-point. Of the orders that were searched, the best altermagnet lies 1.8 meV per Os higher. That compares the best order of each sort on the structure and k-points of the search's rougher runs, and so leaves out what each gains by relaxing.", "The remaining notes are on the crystal's structure and ground state.", "The ground state's band edges weren't searched for again with spin–orbit coupling, so its gap with that may be too wide.", "Without a U, the gap in r²SCAN of a compound with moments on an open d shell can be several times too narrow."]}}